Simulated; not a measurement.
{"formula": "Ca3GeO", "space_group": "Pnma", "property": "relaxed structure and formation energy", "method": {"name": "r²SCAN", "program": "dft", "known_error": "On compounds other than oxides and halides in our tests, it missed measured formation enthalpies by 0.06 eV per atom and volumes by 1.6% on average."}, "notes": ["The hull is built from a list of measured and predicted phases of these elements, in the same method. Most of those were relaxed by a learned potential and then loosely by DFT, which in a few left the potential's cell as it was.", "A label such as Ca1 counts that element's sites, in the structure's order.", "The formation energy is relative to fcc Ca, diamond Ge and O₂ molecules."], "caution": "Some of these results are doubtful; see the notes after them.", "structure": {"cell": {"a": 6.649, "b": 9.413, "c": 6.669}, "sites": [["Ca", "4c", 0.002, 0.25, 0.0384], ["Ca", "8d", 0.2353, 0.0195, 0.7352], ["Ge", "4c", 0.4934, 0.25, -0.0011], ["O", "4a", 0, 0, 0]], "relaxed_in": "r²SCAN", "before_relaxation": {"source": "a measured one from the Crystallography Open Database", "space_group": "Pnma", "cell": {"a": 6.689, "b": 9.451, "c": 6.681}, "sites": [["Ca", "4c", 0.003, 0.25, 0.014], ["Ca", "8d", 0.25, 0.015, 0.75], ["Ge", "4c", 0.498, 0.25, 0.002], ["O", "4a", 0, 0, 0]]}}, "values": {"formation_energy_eV_per_atom": -1.743, "energy_above_hull_meV_per_atom": 0, "cohesive_energy_eV_per_atom": 4.34, "band_gap_eV": 0.43, "gap_is_direct": true, "least_direct_gap_eV": 0.43, "density_g_per_cm3": 3.32, "volume_Å3_per_atom": 20.87, "magnetic_order": "none", "dimensions_of_bonding": 3, "is_polar": false, "nearest_neighbours_Å": {"Ca–O": 2.37, "Ca–Ge": 3.09}, "neighbours": {"Ca1": "2 O at 2.37 Å (168° apart), 4 Ge at 3.09 to 3.58 Å and 8 Ca (2 at 3.34 and 6 at 3.35 Å)", "Ca2": "2 O at 2.37 Å (169° apart), 4 Ge at 3.12 to 3.58 Å and 8 Ca at 3.33 to 3.36 Å", "Ge": "12 Ca at 3.09 to 3.58 Å", "O": "6 Ca at 2.37 Å [OCa₆ octahedron]"}, "lowest_mixture_of_other_formulas": [{"formula": "Ca2Ge", "space_group": "Pnma", "share_of_atoms": 0.6, "formation_energy_eV_per_atom": -0.723, "structure_is_from": "the Materials Project"}, {"formula": "CaO", "space_group": "Fm-3m", "share_of_atoms": 0.4, "formation_energy_eV_per_atom": -3.219, "structure_is_from": "the Materials Project"}], "energy_above_that_mixture_meV_per_atom": -21}, "measured": ["Measured at an unlisted temperature: a = 6.689 Å, b = 9.451 Å and c = 6.681 Å (Velden and Jansen, Zeitschrift für anorganische und allgemeine Chemie 630, 234, 2004; COD 1535965). The relaxed volume is 1.2% smaller. In the measured cell, the relaxed fractional coordinates put every atom within 0.17 Å of its measured place.", "The measured optical gap is 0.8 eV, from a Tauc plot for a direct gap, at room temperature, by diffuse reflectance, on a pressed powder, for the crystal whose published structure has space group Imma (Ohashi et al., 2020).", "Measured: volume 21.12 Å³/atom (diffraction)."], "notes_on_the_results": {"notes": ["DFT reaches this structure both by itself and after a learned potential has taken the relaxation's first steps. No distortion of lower symmetry was looked for, except any that an order of spins or orbitals brings, so the crystal may be unstable against one.", "With a gap as narrow as this crystal's, r²SCAN can put the wrong valley lowest, as it does in Ge.", "Another structure of this formula, one from the Materials Project in space group Imma, is level with the crystal, and has nearly the same volume.", "The relaxed crystal is itself among the listed phases, and the Materials Project or the COD lists a sample in its space group.", "No moments survive from a start with parallel spins.", "The band gap is direct, at Γ.", "In r²SCAN, a gap as narrow as this crystal's is often half the real one, or less."]}, "run_times": {"relaxation_and_ground_state": ["r²SCAN single point, 3 runs (20 atoms): from 52 s (96 k-points) to 74 s (24 k-points, spin-polarised) on 4 vCPUs, summing to 3.3 min.", "r²SCAN relaxation, 3 runs (20 atoms): from 67 s (24 k-points, 7 steps) to 2.8 min (54 k-points, 17 steps) on 16 vCPUs, summing to 6.0 min.", "r²SCAN single point with band energies (20 atoms, 72 k-points, bands at 90 k-points): 39 s on 16 vCPUs (AMD EPYC).", "r²SCAN single point with band energies (20 atoms, 72 k-points, bands at 4 k-points): 33 s on 4 vCPUs (Intel Xeon).", "Together these used 2.0 vCPU-hours."]}}